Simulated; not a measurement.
{"formula": "HoNi2B2C", "space_group": "I4/mmm", "property": "plasma frequency and Fermi velocity", "method": {"name": "r²SCAN", "program": "Our DFT code and BoltzTraP2 26.3.1", "known_error": "In our tests on 28 metals, its plasma frequencies missed the measured ones by 13% in the median and were mostly too high, most of all in the magnets Fe and FeSn, at 1.7 and 2.6 times the measured."}, "notes": ["BoltzTraP2 interpolated the bands from 712 irreducible k-points. The sums over the Fermi surface are at 300 K, without spin–orbit coupling. The plasma frequency is Drude's, unscreened. All electrons are taken to have one mean free path λ, which isn't calculated. Correlations that make electrons heavier are left out.", "The remaining notes are on the crystal's structure and ground state.", "Ho is calculated as trivalent, with its 4f electrons held in the core, so their moment and levels are left out. Its PAW file is pslibrary's, regenerated with an added f projector that was set by agreement with VASP."], "structure": {"cell": {"a": 3.5, "c": 10.408}, "sites": [["Ho", "2a", 0, 0, 0], ["Ni", "4d", 0, 0.5, 0.25], ["B", "4e", 0, 0, 0.3568], ["C", "2b", 0, 0, 0.5]], "relaxed_in": "r²SCAN", "starting_structure": "a calculated one from the Materials Project"}, "values": {"plasma_frequency_eV": 4.77, "rms_fermi_velocity_1e5_m_per_s": 3.99, "resistivity_times_mean_free_path_1e-16_ohm_m2": 9.9, "lowest_plasma_frequency_eV": 4.4, "highest_plasma_frequency_eV": 4.94, "resistivity_times_mean_free_path_along_best_axis_1e-16_ohm_m2": 9.31, "resistivity_times_mean_free_path_along_worst_axis_1e-16_ohm_m2": 11.4}, "ground_state": {"method": "r²SCAN", "program": "our DFT code", "energy_above_hull_meV_per_atom": 0, "magnetic_order_without_4f_moments": "none"}, "notes_on_the_results": {"notes": ["The plasma frequency is 4.94 eV in the ab plane and 4.40 along c, with a root mean square of 4.77. On their own k-mesh, these sums have 0.58 states per eV and atom at the Fermi level.", "The resistivity times λ is 9.31 × 10⁻¹⁶ Ω m² in the ab plane and 11.4 along c, with a harmonic mean of 9.90."]}, "run_times": {"this_property": ["Our DFT code, r²SCAN single point with band energies, 4 runs (6 atoms, 800 k-points): from 13 s (bands at 108 k-points) to 15 s (bands at 320 k-points) on 4 vCPUs (AMD EPYC), summing to 54 s.", "Our DFT code, r²SCAN single point with band energies (6 atoms, 800 k-points, bands at 712 k-points): 11 s on 16 vCPUs (AMD EPYC).", "BoltzTraP2, band interpolation and Boltzmann transport, 3 runs (6 atoms, 4 bands): from 7 s (108 irreducible k-points) to 9 s (712 irreducible k-points) on 4 vCPUs (Intel Xeon), summing to 25 s.", "Together these used 8.2 vCPU-minutes."]}}